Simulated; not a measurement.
{"formula": "C6H9ClINO", "space_group": "P2_1/c", "property": "electric field gradients and quadrupole couplings", "method": {"name": "r²SCAN+rVV10", "program": "dft", "known_error": "In our tests on 74 crystals, 83 quadrupole couplings of various elements lay typically 10% from the measured ones, and within 25% four times in five, though small ones can be far off."}, "notes": ["The gradients are for atoms at rest. Vzz is the tensor's principal value of largest size. A coupling is the size of eQVzz/h, for the isotope's tabulated quadrupole moment Q (Stone, IAEA, INDC(NDS)-0833, 2021). A site's number counts its element's sites in the structure's order.", "Spin–orbit coupling is left out, which can move the gradients at and beside I. In our tests it moved some heavy elements' by next to nothing, and Bi's in Bi₂Se₃ by over half.", "Our tests had no ²H, and no ¹⁴N in a molecule. Where water or a CH₃, NH₃ or NH₄ group turns, a measured coupling is an average, and can be far smaller.", "The remaining notes are on the crystal's structure and ground state.", "In a crystal of molecules, the gap in r²SCAN+rVV10 was typically 35 to 45% narrower than by G₀W₀ in our tests."], "structure": {"cell": {"a": 7.452, "b": 6.605, "c": 18.578, "beta": 110.53}, "sites": [["C", "4e", 0.1239, 0.2063, 0.4761], ["C", "4e", 0.1251, 0.0555, 0.4242], ["C", "4e", 0.2338, 0.1844, 0.5532], ["C", "4e", 0.2354, 0.6181, 0.9489], ["C", "4e", 0.3425, 0.0103, 0.5783], ["C", "4e", 0.3435, 0.6411, 0.0265], ["H", "4e", 0.0348, 0.1613, 0.9553], ["H", "4e", 0.0638, 0.0417, 0.6829], ["H", "4e", 0.0946, 0.7005, 0.1627], ["H", "4e", 0.0966, 0.1337, 0.3131], ["H", "4e", 0.2348, 0.1967, 0.0935], ["H", "4e", 0.26, 0.5042, 0.702], ["H", "4e", 0.3935, 0.6654, 0.6881], ["H", "4e", 0.4294, -0.0073, 0.6385], ["H", "4e", 0.4296, 0.776, 0.0464], ["O", "4e", 0.2597, 0.6228, 0.6704], ["N", "4e", 0.0098, 0.0868, 0.3436], ["I", "4e", 0.2466, 0.6522, 0.372], ["Cl", "4e", 0.2914, 0.229, 0.7664]], "relaxed_in": "r²SCAN+rVV10", "starting_structure": "a measured one from the Crystallography Open Database"}, "values": {"sites": {"C1": {"Vzz_1e21_V_per_m2": 2.74, "asymmetry": 0.34}, "C2": {"Vzz_1e21_V_per_m2": -2.66, "asymmetry": 0.77}, "C3": {"Vzz_1e21_V_per_m2": 3.14, "asymmetry": 0.08}, "C4": {"Vzz_1e21_V_per_m2": -2.61, "asymmetry": 0.4}, "C5": {"Vzz_1e21_V_per_m2": 3.11, "asymmetry": 0.08}, "C6": {"Vzz_1e21_V_per_m2": 2.7, "asymmetry": 0.3}, "H1": {"Vzz_1e21_V_per_m2": 2.83, "asymmetry": 0.08, "isotope": "2H", "quadrupole_coupling_size_MHz": 0.196, "highest_NQR_line_MHz": 0.151}, "H2": {"Vzz_1e21_V_per_m2": 2.71, "asymmetry": 0.05, "isotope": "2H", "quadrupole_coupling_size_MHz": 0.187, "highest_NQR_line_MHz": 0.143}, "H3": {"Vzz_1e21_V_per_m2": 1.93, "asymmetry": 0.04, "isotope": "2H", "quadrupole_coupling_size_MHz": 0.133, "highest_NQR_line_MHz": 0.101}, "H4": {"Vzz_1e21_V_per_m2": 2.5, "asymmetry": 0.04, "isotope": "2H", "quadrupole_coupling_size_MHz": 0.173, "highest_NQR_line_MHz": 0.132}, "H5": {"Vzz_1e21_V_per_m2": 2.81, "asymmetry": 0.06, "isotope": "2H", "quadrupole_coupling_size_MHz": 0.194, "highest_NQR_line_MHz": 0.149}, "H6": {"Vzz_1e21_V_per_m2": 3.63, "asymmetry": 0.12, "isotope": "2H", "quadrupole_coupling_size_MHz": 0.251, "highest_NQR_line_MHz": 0.196}, "H7": {"Vzz_1e21_V_per_m2": 3.77, "asymmetry": 0.13, "isotope": "2H", "quadrupole_coupling_size_MHz": 0.261, "highest_NQR_line_MHz": 0.204}, "H8": {"Vzz_1e21_V_per_m2": 2.82, "asymmetry": 0.05, "isotope": "2H", "quadrupole_coupling_size_MHz": 0.195, "highest_NQR_line_MHz": 0.149}, "H9": {"Vzz_1e21_V_per_m2": 2.84, "asymmetry": 0.07, "isotope": "2H", "quadrupole_coupling_size_MHz": 0.196, "highest_NQR_line_MHz": 0.151}, "O": {"Vzz_1e21_V_per_m2": -14.0, "asymmetry": 0.76, "isotope": "17O", "quadrupole_coupling_size_MHz": 8.68, "highest_NQR_line_MHz": 2.39}, "N": {"Vzz_1e21_V_per_m2": 2.81, "asymmetry": 0.64, "isotope": "14N", "quadrupole_coupling_size_MHz": 1.39, "highest_NQR_line_MHz": 1.26}, "I": {"Vzz_1e21_V_per_m2": 113, "asymmetry": 0.05, "isotope": "127I", "quadrupole_coupling_size_MHz": 1886, "highest_NQR_line_MHz": 566}, "Cl": {"Vzz_1e21_V_per_m2": -1.55, "asymmetry": 0.23, "Vzz_axis": "at 59° to the line to its nearest atom, an H", "isotope": "35Cl", "quadrupole_coupling_size_MHz": 3.07, "highest_NQR_line_MHz": 1.55}}}, "ground_state": {"method": "r²SCAN+rVV10", "program": "dft", "energy_above_hull_meV_per_atom": 158, "magnetic_order": "none"}, "notes_on_the_results": {"notes": ["By Löwdin's projections, Cl's p orbital along the axis of Vzz holds 1.91 electrons, and the two across it 1.87 each on average. These counts move charge from anions to cations, so they compare only between sites with like neighbours, and to about 0.03 electron. In our tests an imbalance of under 0.2 electron followed the gradient poorly."]}, "run_times": {"this_property": ["r²SCAN+rVV10 single point with electric field gradients (76 atoms, 50 k-points): 44 s on 16 vCPUs (Intel Xeon).", "r²SCAN+rVV10 single point (76 atoms, 50 k-points): 71 s on 16 vCPUs (Intel Xeon).", "Together these used 31 vCPU-minutes."]}}